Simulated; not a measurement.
{"formula": "La4Os6O19", "space_group": "I23", "property": "band gap", "method": {"name": "HSE06, without phonons or spin–orbit coupling", "program": "dft", "known_error": "In our one test on a magnet of a 4d or 5d metal HSE06's gap was about 2 eV wider than the measured one, and in 44 magnetic insulators of 3d metals it missed by 0.7 eV on average."}, "notes": ["The least direct gap is taken within one spin.", "HSE06's band edges were sought on its k-mesh, at points where the ground state's bands lie at or near their edges, and where its own levels pointed to a narrower gap. So a place that symmetry doesn't fix is usually taken from those bands, and is only rough.", "HSE06 with spin–orbit coupling isn't set up here for magnets.", "Spin–orbit coupling, which is left out, may change this gap.", "An atomic sphere holds only a third to three quarters of a 4d or 5d ion's spin.", "Coordinates of k are in the reciprocal axes of the conventional cell.", "The remaining notes are on the crystal's structure and ground state.", "Without a U, r²SCAN can turn an insulating oxide or halide with moments into a metal.", "The magnetic orders were compared without spin–orbit coupling, which is strong on Os, and can change which is lowest.", "r²SCAN can give a metal moments that are too large, or that the real one lacks, and can choose the wrong order."], "caution": "Some of these results are doubtful; see the notes after them.", "structure": {"cell": {"a": 9.048}, "sites": [["La", "8c", 0.1594, 0.1594, 0.1594], ["Os", "12e", 0.3649, 0.5, 0], ["O", "2a", 0, 0, 0], ["O", "12d", 0.3237, 0, 0], ["O", "24f", 0.0226, 0.3441, 0.7169]], "relaxed_in": "r²SCAN", "starting_structure": "a measured one from the Crystallography Open Database"}, "values": {"band_gap_eV": 0.4, "gap_type": "indirect", "valence_top_at": "near k = (0.4, 0, 0)", "conduction_bottom_at": "Γ", "least_direct_gap_eV": 0.53, "least_direct_gap_at": "Γ", "band_gap_with_spin_orbit_eV": null, "sizes_of_the_largest_moments_within_atomic_spheres_μB": {"Os": 0.71}}, "ground_state": {"method": "r²SCAN", "program": "dft", "energy_above_hull_meV_per_atom": 0, "band_gap_eV": 0.0, "band_gap_with_spin_orbit_eV": 0.0, "magnetic_order": "ferrimagnetic"}, "notes_on_the_results": {"notes": ["At their nearest, the two edges' k-points lie 0.28 Å⁻¹ apart.", "Both edges belong to the minority spin.", "HSE06 can hold up moments and open a false gap in a compound of a 4d or 5d metal that is really a metal, as many ruthenates and molybdates are.", "The remaining notes are on the crystal's structure and ground state.", "In its magnetic order, a distortion shifts atoms by up to 0.01 Å, which is averaged out in the structure that is given.", "Spin–orbit coupling takes the ground state's density of states at the Fermi level from 0.03 to 0.09 per eV per atom."]}, "run_times": {"this_property": ["HSE06 single point with band energies, 2 runs (29 atoms, 45 k-points, spin-polarised): 2.0 min (bands at 6 k-points) and 2.0 min (bands at 4 k-points) on 16 vCPUs (AMD EPYC).", "HSE06 single point with band energies (29 atoms, 45 k-points, bands at 6 k-points, spin-polarised): 3.5 min on 32 vCPUs (AMD EPYC).", "PBEsol+U single point, 4 runs (29 atoms, 2×2×2 k-mesh, spin-polarised): 14 to 43 s each on 4 vCPUs (AMD EPYC), summing to 94 s.", "PBEsol+U search for the lowest filling of the orbitals (29 atoms, 2×2×2 k-mesh, spin-polarised, light settings): 9.7 min on 4 vCPUs (AMD EPYC).", "Together these used 3.7 vCPU-hours."]}}